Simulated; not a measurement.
{"formula": "C16H16N2O3", "space_group": "P-1", "property": "Bader charges", "method": {"name": "r²SCAN+rVV10, with Bader's analysis of the density", "program": "our DFT code", "known_error": "In our tests on over 100 crystals, our DFT code's and VASP's mean charges of an element differed by 0.01 e in the median, and by about 0.3 e at most, in perchlorates, where our DFT code's match a calculation with all the electrons."}, "notes": ["Sites are numbered by element in the order of the structure's list, and are given only where an element's atoms differ by 0.05 e or more.", "A Bader charge is not an oxidation state: in a salt it's usually smaller, and in an alloy it also counts how the atoms share the space.", "Our own script averages the atoms' charges, and gives any maximum of the density on a bond between two like atoms of a non-metal or metalloid to those atoms.", "The remaining notes are on the crystal's structure and ground state.", "In a crystal of molecules, the gap in r²SCAN+rVV10 was typically 35 to 45% narrower than by G₀W₀ in our tests."], "structure": {"cell": {"a": 7.828, "b": 8.142, "c": 10.662, "alpha": 77.32, "beta": 73.07, "gamma": 78.93}, "sites": [["C", "2i", 0.0289, 0.1647, 0.0712], ["C", "2i", 0.0866, 0.5266, 0.2187], ["C", "2i", 0.0878, 0.2596, 0.5509], ["C", "2i", 0.095, 0.3868, 0.748], ["C", "2i", 0.1288, 0.3813, 0.1544], ["C", "2i", 0.1426, 0.2496, 0.6666], ["C", "2i", 0.1464, 0.1309, 0.4763], ["C", "2i", 0.1904, 0.0491, 0.106], ["C", "2i", 0.2321, 0.5864, 0.2399], ["C", "2i", 0.2584, 0.1058, 0.7039], ["C", "2i", 0.2557, 0.9844, 0.5187], ["C", "2i", 0.3116, 0.9721, 0.6338], ["C", "2i", 0.3484, 0.1486, 0.0651], ["C", "2i", 0.3902, 0.7023, 0.4974], ["C", "2i", 0.4055, 0.5101, 0.2057], ["C", "2i", 0.4495, 0.3625, 0.1455], ["H", "2i", -0.0003, 0.3698, 0.5173], ["H", "2i", 0.0491, 0.1957, 0.9633], ["H", "2i", 0.0948, 0.8923, 0.8865], ["H", "2i", 0.1221, 0.6087, 0.8567], ["H", "2i", 0.1038, 0.1395, 0.3868], ["H", "2i", 0.1598, 0.0003, 0.2132], ["H", "2i", 0.2039, 0.7011, 0.2823], ["H", "2i", 0.2263, 0.9398, 0.0549], ["H", "2i", 0.3065, 0.0978, 0.791], ["H", "2i", 0.3083, 0.6502, 0.595], ["H", "2i", 0.3948, 0.8603, 0.6701], ["H", "2i", 0.3909, 0.1873, 0.9568], ["H", "2i", 0.4079, 0.618, 0.4271], ["H", "2i", 0.4644, 0.0761, 0.0976], ["H", "2i", 0.5168, 0.5595, 0.2185], ["H", "2i", 0.522, 0.7166, 0.506], ["O", "2i", 0.2177, 0.4182, 0.7891], ["O", "2i", 0.3007, 0.8608, 0.4438], ["O", "2i", 0.3972, 0.7147, 0.8898], ["N", "2i", -0.0022, 0.6803, 0.8752], ["N", "2i", 0.3027, 0.3022, 0.1253]], "relaxed_in": "r²SCAN+rVV10", "starting_structure": "a measured one from the Crystallography Open Database"}, "values": {"mean_charges_e": {"C": 0.3, "H": 0.09, "O": -1.2, "N": -1.29}, "charges_of_unlike_sites_e": {"C1": 0.37, "C2": -0.01, "C3": -0.03, "C4": 0.91, "C5": 1.09, "C6": -0.04, "C7": -0.01, "C8": 0.01, "C9": -0.06, "C10": -0.03, "C11": 0.53, "C12": -0.02, "C13": 0.33, "C14": 0.43, "C15": -0.03, "C16": 1.32, "H1": 0.05, "H2": 0.03, "H3": 0.07, "H4": 0.52, "H5": 0.06, "H6": 0.02, "H7": 0.07, "H8": 0.06, "H9": 0.05, "H10": 0.05, "H11": 0.09, "H12": 0.05, "H13": 0.06, "H14": 0.07, "H15": 0.12, "H16": 0.05, "O1": -1.22, "O2": -1.16, "O3": -1.24}, "mean_basin_volumes_Å3": {"C": 9.2, "H": 5.8, "O": 16.1, "N": 12.6}}, "ground_state": {"method": "r²SCAN+rVV10", "program": "our DFT code", "energy_above_hull_meV_per_atom": 184, "magnetic_order": "none"}, "notes_on_the_results": {"notes": ["The remaining notes are on the crystal's structure and ground state.", "Its volume ends 7% smaller than in the measured structure from which it began. The calculation leaves out thermal and zero-point expansion."]}, "run_times": {"this_property": ["Our DFT code, r²SCAN+rVV10 single point with Bader charges (74 atoms, 75 k-points): 56 s on 16 vCPUs (Intel Xeon)."]}}